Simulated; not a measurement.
{"formula": "BaRuF6", "space_group": "R-3m", "property": "infrared spectrum", "method": {"name": "r²SCAN, from the harmonic vibrations at Γ and the Born charges, with those charges from Berry phases, and with the electronic permittivity in HSE06", "program": "dft", "known_error": "In our tests of r²SCAN on 200 measured infrared and Raman lines of 41 crystals, half of the frequencies were within 1.6% and nine in ten within 7%, soft ones worst, but no intensity was compared with a measurement; none of those tests was on a magnet."}, "notes": ["In our tests HSE06's electronic permittivity was 5% below the measured one in MnO, and 7 to 25% below PBEsol+U's in four oxides.", "By symmetry, the optical modes are 2A1g + 3Eg, seen in Raman spectra alone; 3A2u + 4Eu, seen in infrared spectra alone; and A1u + A2g, seen in neither.", "Only a few kinds of bond are examined in naming a mode's motion, so it may also stretch others.", "The magnetic order has less symmetry than the atoms, and the modes are averaged over its domains, so any splitting that it causes is left out.", "The lines are at their harmonic, transverse frequencies, and a negative one is imaginary. Stability away from Γ wasn't calculated. Intensities are areas, averaged over directions and for a mole of the formula as it's written. A relative one has the largest as 100, and is null where symmetry forbids the line. Brackets give the direction of the field that is absorbed. Only the main shares of the kinetic energy are given.", "The remaining notes are on the crystal's structure and ground state.", "r²SCAN can choose the wrong magnetic order, or give one to a crystal that really has none."], "caution": "Some of these results are doubtful; see the notes after them.", "structure": {"cell": {"a": 7.496, "c": 7.205}, "sites": [["Ba", "3a", 0, 0, 0], ["Ru", "3b", 0, 0, 0.5], ["F", "18h", 0.1183, 0.8817, 0.6607]], "relaxed_in": "r²SCAN", "starting_structure": "a calculated one, made by putting other elements into a structure from the Materials Project or the Crystallography Open Database and relaxing it with the learned potential PET-OMat"}, "values": {"infrared_active_lines": 7, "strongest_line_cm-1": null, "as_calculated_for_the_unstable_structure": {"strongest_line_cm-1": 561, "its_intensity_km_per_mol": 1145, "total_intensity_km_per_mol": 2183, "highest_polar_longitudinal_frequency_cm-1": 646, "lines": [{"frequency_cm-1": -43, "symmetry": "A2g", "relative_intensity": null, "raman_active": false, "kinetic_energy": "F 100%", "motion": "turns RuF₆ groups"}, {"frequency_cm-1": 98, "symmetry": "Eu (⊥ c)", "relative_intensity": 17, "raman_active": false, "kinetic_energy": "Ba 61%, F 22%, Ru 17%"}, {"frequency_cm-1": 113, "symmetry": "A2u (∥ c)", "relative_intensity": 12, "raman_active": false, "kinetic_energy": "Ba 61%, F 24%, Ru 15%"}, {"frequency_cm-1": 129, "symmetry": "Eg", "relative_intensity": null, "raman_active": true, "kinetic_energy": "F 100%", "motion": "turns RuF₆ groups"}, {"frequency_cm-1": 217, "symmetry": "A1g", "relative_intensity": null, "raman_active": true, "kinetic_energy": "F 100%", "motion": "bends RuF₆ groups"}, {"frequency_cm-1": 232, "symmetry": "A1u", "relative_intensity": null, "raman_active": false, "kinetic_energy": "F 100%", "motion": "bends RuF₆ groups"}, {"frequency_cm-1": 236, "symmetry": "Eu (⊥ c)", "relative_intensity": 0, "raman_active": false, "kinetic_energy": "F 99%", "motion": "bends RuF₆ groups"}, {"frequency_cm-1": 236, "symmetry": "Eg", "relative_intensity": null, "raman_active": true, "kinetic_energy": "F 100%", "motion": "bends RuF₆ groups"}, {"frequency_cm-1": 245, "symmetry": "Eu (⊥ c)", "relative_intensity": 4, "raman_active": false, "kinetic_energy": "F 77%, Ru 23%", "motion": "bends RuF₆ groups"}, {"frequency_cm-1": 290, "symmetry": "A2u (∥ c)", "relative_intensity": 4, "raman_active": false, "kinetic_energy": "F 78%, Ru 22%", "motion": "bends RuF₆ groups"}, {"frequency_cm-1": 440, "symmetry": "Eg", "relative_intensity": null, "raman_active": true, "kinetic_energy": "F 100%", "motion": "stretches Ru–F antisymmetrically"}, {"frequency_cm-1": 548, "symmetry": "A2u (∥ c)", "relative_intensity": 54, "raman_active": false, "kinetic_energy": "F 66%, Ru 34%", "motion": "stretches Ru–F antisymmetrically"}, {"frequency_cm-1": 561, "symmetry": "Eu (⊥ c)", "relative_intensity": 100, "raman_active": false, "kinetic_energy": "F 70%, Ru 30%", "motion": "stretches Ru–F antisymmetrically"}, {"frequency_cm-1": 612, "symmetry": "A1g", "relative_intensity": null, "raman_active": true, "kinetic_energy": "F 100%", "motion": "stretches Ru–F symmetrically"}]}}, "ground_state": {"method": "r²SCAN", "program": "dft", "energy_above_hull_meV_per_atom": 0, "magnetic_order": "antiferromagnetic"}, "notes_on_the_results": {"notes": ["No line or strength counts as a value, since the structure is unstable.", "The Born charges, as means over directions and each element's atoms, are 2.91 for Ba, 3.80 for Ru and −1.12 for F. A line's dipole needn't follow from the mean Born charges, since their principal values run from −2.08 to −0.53 for F.", "An imaginary frequency means that in r²SCAN the crystal would distort along that vibration. Moving the atoms along the vibration at 43i cm⁻¹ would lower the space group to R-3.", "The remaining notes are on the crystal's structure and ground state.", "In its magnetic order, a distortion strains the crystal by up to 1.6% and shifts atoms by up to 0.01 Å, which is averaged out in the structure that is given.", "Without a U, the gap in r²SCAN of a compound with moments on an open d shell can be several times too narrow.", "The ground state leaves out spin–orbit coupling, which is strong on Ru, and can change or remove the moments, and with them the order and any gap."]}, "run_times": {"this_property": ["r²SCAN finite-difference Γ-point phonons with their ground state (16 atoms, 168 k-points, spin-polarised): 22 min on 16 vCPUs (Intel Xeon).", "r²SCAN single point with Berry-phase polarisation, 15 runs (16 atoms, 240 k-points, spin-polarised): 30 s to 2.0 min each on 16 vCPUs, summing to 20 min.", "HSE06 single point (16 atoms, 36 k-points, spin-polarised): 28 s on 16 vCPUs (AMD EPYC).", "HSE06 DFPT permittivity and Born charges with their ground state (16 atoms, 36 k-points, further k-points of its own for the field's response, spin-polarised): 5.2 min on 32 vCPUs (Intel Xeon).", "Together these used 14 vCPU-hours."]}}